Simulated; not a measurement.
{"material": "amorphous SiO₂/largely crystalline HfO₂ with an oxide layer of 75% Sn and 25% W", "family": "dipole layers between amorphous silica and largely crystalline hafnia", "design": {"dopant": "Sn", "codopant": "W", "share": 25}, "added_cations_1e14_per_cm2": {"Sn": 5.44, "W": 1.81}, "method": "Learned potentials made this structure. NEP89 quenched the two films, and PET-MAD relaxed them, and then, with every mass set to 25 u, melted the middle of the stack at 5000 K, held it at 3200 K for 4.5 ps, cooled it to 1400 K in 9 ps and then to 100 K, and relaxed it. r²SCAN at 500 eV (PAW, Γ point, dipole correction) then relaxed it for up to 12 steps, towards 0.12 eV/Å. Atoms tagged 0 stayed where the potentials put them, and those tagged 2 moved as one body. The undoped stacks' and crystalline oxides' values were calculated beforehand in the DFT code, with the same PAW files. A threshold shift is the vacuum step of a blank, which is the same stack with a layer of HfO₂, less this stack's.", "check_against_measurements": "This method missed its check: for six elements, differences between mean shifts were 0.32 V off, where 0.25 was allowed and predicting no change gives 0.44. That supports a large change's direction, and not its size. The other quantities are unchecked. No measured shift was compared for Sn. No measured shift was compared for W.", "limits": "There is no silicon channel, gate metal or fixed charge, and the layer was put at the interface by hand. The potentials have no explicit long-range electrostatics. PET-MAD's energies favour large dipoles more than r²SCAN's do, so it probably exaggerates differences between layers. The slab's free faces can set its gap. The melt's height is fixed by an assumed volume for each oxide, which the added thickness mostly repeats.", "note": "This is one small glass. Its step scatters from glass to glass by 0.6 to 1.2 V, depending on the layer, so only the mean of many is a prediction. A state's shares are as the DFT code divides it among the atoms, and another division would give other shares.", "zero_of_the_shifts": "The blank only adds HfO₂ to HfO₂, which should shift nothing, yet its vacuum step lies 0.26 ± 0.05 V from that of the stack with no layer, for an unknown cause. So the zero of these shifts is unsure by about that much, and those from the blank were mostly more negative than the measured ones. This layer's mean shift is negative from the blank and positive from the stack with no layer, so the calculation doesn't show which way it moves a threshold.", "threshold_shift_of_all_cells_V": {"mean": -0.111, "standard_error": 0.076, "cells": 116, "mean_from_the_stack_with_no_layer": 0.153}, "r2SCAN": {"vacuum_step_hafnia_less_silica_eV": -0.09, "slab_gap_eV": 2.184, "highest_filled_state_shares": {"O": 0.95, "Si": 0.0, "Hf": 0.05, "Sn": 0.0, "W": 0.0}, "lowest_empty_state_shares": {"O": 0.58, "Si": 0.06, "Hf": 0.01, "Sn": 0.32, "W": 0.03}, "threshold_shift_V": -1.48, "largest_force_left_eV_per_angstrom": 0.061, "dopants": {"Sn": {"effective_coordination_number": 4.92, "oxygen_bond_angstrom": 2.029, "share_of_its_oxygens_on_Si": 0.56, "share_of_its_oxygens_on_Hf": 0.32}, "W": {"effective_coordination_number": 3.91, "oxygen_bond_angstrom": 1.776, "share_of_its_oxygens_on_Si": 0.12, "share_of_its_oxygens_on_Hf": 0.5}}, "Si_O_Si_bridges": 41, "oxygens_on_one_Si": 14, "O_O_bonds": 0}, "structure_from_the_learned_potentials": {"cell_angstrom": [10.5, 10.5, 30.0], "elements": "O Si Si O O Si Si O O Si O O O O O O Si Si O O O O O Si O O O O O Si O O Si Si Si O O O O O Si O Si O O Si O Si O O O O O O Si Si Si O Si O Si O O O O O Si Si Si O O O O O O O Hf O O Hf Hf O Hf O Hf O O Hf O O O Hf O O Hf O Hf O O Hf O O O O Hf O O O Hf Hf O O O Hf O Hf O Hf O O O Hf O Hf O Hf O O O Hf O O Hf O O Hf O Hf O O O Hf O O Sn O O O Sn O O O O O O O O W Sn Sn O Sn O O O Sn O O O W", "tags": "01110110100100100000110011110000010110001101001101000110001101001101100012212112121121211212222111121122221221122221211121122112121112212211212211111111111111111111111111", "positions_angstrom": [[3.617, 1.126, 7.562], [1.471, 1.484, 10.881], [7.927, 0.534, 12.273], [8.357, 0.988, 10.714], [2.63, 7.328, 5.735], [5.852, 6.489, 12.728], [1.782, 4.408, 11.494], [6.095, 4.151, 5.972], [7.388, 6.606, 13.284], [1.507, 3.139, 6.358], [9.418, 0.23, 6.189], [1.25, 7.892, 9.962], [2.141, 4.634, 6.119], [0.182, 6.115, 6.181], [5.818, 3.168, 10.46], [10.441, 2.784, 6.026], [6.279, 2.517, 6.162], [1.749, 6.162, 6.511], [7.219, 9.412, 7.04], [8.988, 1.961, 8.112], [1.715, 4.803, 13.107], [1.662, 0.321, 12.013], [2.459, 2.173, 5.461], [8.832, 9.543, 7.142], [5.608, 7.421, 11.416], [3.572, 8.945, 10.298], [0.872, 5.331, 10.532], [2.195, 6.985, 14.719], [9.32, 8.074, 6.745], [2.61, 7.685, 8.831], [4.846, 8.746, 6.502], [6.202, 2.205, 7.761], [6.778, 5.261, 6.962], [5.45, 1.713, 13.474], [9.443, 6.507, 7.117], [0.307, 1.077, 9.872], [5.548, 4.968, 12.342], [1.699, 2.822, 7.953], [9.465, 6.393, 8.748], [7.808, 2.2, 5.71], [0.659, 7.619, 14.744], [8.127, 9.425, 12.339], [3.26, 8.761, 6.278], [0.822, 10.494, 15.354], [5.09, 1.649, 5.446], [9.194, 1.832, 6.487], [2.847, 1.603, 10.036], [3.319, 7.513, 13.664], [9.324, 9.931, 8.64], [4.823, 7.007, 13.902], [3.969, 6.852, 9.144], [2.619, 8.9, 7.756], [6.53, 4.688, 8.462], [6.312, 0.763, 12.467], [4.778, 3.778, 11.569], [3.077, 2.262, 8.589], [6.088, 8.315, 7.408], [6.265, 6.781, 6.918], [0.027, 6.627, 10.004], [1.153, 2.918, 11.534], [3.602, 1.123, 5.931], [3.341, 4.384, 11.075], [8.343, 5.433, 6.618], [1.749, 6.509, 8.119], [4.567, 0.898, 14.586], [9.554, 7.098, 11.163], [5.746, 3.326, 8.839], [9.288, 0.901, 9.364], [4.842, 7.893, 10.084], [5.972, 8.356, 9.041], [3.092, 10.142, 5.428], [4.138, 3.494, 8.689], [6.379, 5.297, 16.03], [0.333, 7.825, 22.548], [0.382, 9.576, 24.503], [0.74, 9.209, 18.953], [1.748, 9.575, 23.028], [8.715, 1.246, 13.507], [6.424, 2.756, 14.187], [6.997, 2.568, 23.047], [0.644, 6.009, 17.658], [5.585, 0.823, 22.558], [8.15, 5.593, 19.088], [6.445, 0.855, 18.738], [9.588, 4.319, 24.139], [1.356, 2.559, 20.701], [8.44, 9.572, 24.568], [0.426, 4.486, 20.414], [3.934, 0.821, 19.036], [8.108, 4.318, 22.76], [7.787, 7.777, 15.622], [6.996, 6.069, 23.046], [3.183, 9.573, 24.563], [8.442, 6.072, 24.568], [1.747, 2.574, 23.026], [6.964, 7.504, 18.612], [5.647, 7.732, 20.443], [9.199, 1.0, 19.8], [10.091, 6.182, 19.422], [7.0, 9.57, 23.042], [1.72, 9.647, 21.024], [3.594, 2.43, 17.014], [5.626, 2.568, 24.519], [5.581, 4.318, 22.56], [1.746, 6.075, 23.028], [2.863, 7.825, 22.744], [7.062, 5.994, 20.789], [8.111, 7.82, 22.755], [9.587, 7.821, 24.138], [5.33, 4.333, 20.363], [4.494, 6.096, 20.598], [5.582, 7.814, 22.56], [8.441, 2.568, 24.572], [9.589, 0.822, 24.137], [5.627, 6.066, 24.519], [2.186, 7.881, 20.044], [0.331, 4.323, 22.547], [5.419, 0.92, 20.474], [9.077, 3.863, 19.704], [6.422, 9.606, 20.924], [0.384, 2.574, 24.504], [8.002, 2.192, 18.812], [5.975, 9.598, 16.706], [4.33, 4.322, 24.141], [5.626, 9.57, 24.509], [2.823, 2.68, 18.932], [1.656, 6.058, 20.941], [2.865, 0.822, 22.742], [6.722, 2.507, 20.801], [4.33, 7.821, 24.141], [1.353, 4.284, 18.631], [2.128, 7.058, 18.249], [0.552, 0.608, 20.2], [2.861, 4.327, 22.744], [0.383, 6.072, 24.505], [4.856, 0.803, 17.251], [0.336, 0.828, 22.546], [4.331, 0.821, 24.139], [2.012, 2.351, 14.536], [4.116, 2.713, 20.599], [8.114, 0.821, 22.752], [5.199, 3.983, 16.902], [3.184, 2.573, 24.555], [3.184, 6.075, 24.56], [8.158, 5.729, 15.346], [9.019, 5.86, 17.182], [9.845, 6.656, 14.343], [8.763, 2.089, 16.948], [2.04, 8.908, 11.703], [8.94, 4.088, 14.646], [0.479, 7.95, 16.311], [6.15, 2.292, 16.688], [4.382, 2.584, 12.592], [1.057, 4.754, 15.972], [8.717, 9.61, 17.501], [6.703, 4.184, 18.636], [1.326, 1.199, 18.398], [2.153, 4.1, 14.751], [8.14, 2.364, 15.105], [1.201, 9.928, 17.222], [3.165, 10.124, 16.558], [2.663, 0.35, 14.718], [4.015, 8.586, 19.82], [4.16, 4.292, 18.608], [0.479, 8.511, 13.316], [8.997, 7.806, 12.852], [3.793, 4.48, 15.238], [2.786, 7.118, 12.183], [3.148, 9.171, 13.561], [7.375, 8.605, 17.152]]}, "structure_after_r2SCAN": {"cell_angstrom": [10.5, 10.5, 30.0], "elements": "O Si Si O O Si Si O O Si O O O O O O Si Si O O O O O Si O O O O O Si O O Si Si Si O O O O O Si O Si O O Si O Si O O O O O O Si Si Si O Si O Si O O O O O Si Si Si O O O O O O O Hf O O Hf Hf O Hf O Hf O O Hf O O O Hf O O Hf O Hf O O Hf O O O O Hf O O O Hf Hf O O O Hf O Hf O Hf O O O Hf O Hf O Hf O O O Hf O O Hf O O Hf O Hf O O O Hf O O Sn O O O Sn O O O O O O O O W Sn Sn O Sn O O O Sn O O O W", "tags": "01110110100100100000110011110000010110001101001101000110001101001101100012212112121121211212222111121122221221122221211121122112121112212211212211111111111111111111111111", "positions_angstrom": [[3.617, 1.126, 7.562], [1.481, 1.457, 10.86], [7.903, 0.454, 12.202], [8.369, 1.0, 10.689], [2.63, 7.328, 5.735], [5.896, 6.442, 12.667], [1.787, 4.383, 11.417], [6.095, 4.151, 5.972], [7.459, 6.47, 13.13], [1.507, 3.139, 6.358], [9.418, 0.23, 6.189], [1.252, 7.888, 9.948], [2.141, 4.634, 6.119], [0.182, 6.115, 6.181], [5.838, 3.153, 10.445], [10.441, 2.784, 6.026], [6.279, 2.517, 6.162], [1.749, 6.162, 6.511], [7.219, 9.412, 7.04], [8.988, 1.961, 8.112], [1.78, 4.797, 13.014], [1.691, 0.296, 11.981], [2.459, 2.173, 5.461], [8.832, 9.543, 7.142], [5.648, 7.388, 11.368], [3.573, 8.944, 10.272], [0.875, 5.312, 10.474], [2.292, 6.964, 14.622], [9.32, 8.074, 6.745], [2.61, 7.685, 8.831], [4.846, 8.746, 6.502], [6.202, 2.205, 7.761], [6.778, 5.261, 6.962], [5.485, 1.673, 13.305], [9.443, 6.507, 7.117], [0.326, 1.039, 9.846], [5.476, 4.946, 12.31], [1.699, 2.822, 7.953], [9.465, 6.393, 8.748], [7.808, 2.2, 5.71], [0.741, 7.537, 14.601], [8.14, 9.348, 12.169], [3.26, 8.761, 6.278], [0.927, 10.441, 15.215], [5.09, 1.649, 5.446], [9.194, 1.832, 6.487], [2.858, 1.579, 10.018], [3.421, 7.503, 13.586], [9.324, 9.931, 8.64], [4.925, 7.025, 13.851], [3.969, 6.852, 9.144], [2.619, 8.9, 7.756], [6.53, 4.688, 8.462], [6.279, 0.653, 12.313], [4.755, 3.75, 11.519], [3.077, 2.262, 8.589], [6.088, 8.315, 7.408], [6.265, 6.781, 6.918], [0.03, 6.619, 9.994], [1.145, 2.901, 11.475], [3.602, 1.123, 5.931], [3.335, 4.345, 10.976], [8.343, 5.433, 6.618], [1.749, 6.509, 8.119], [4.664, 0.859, 14.465], [9.578, 7.093, 11.153], [5.746, 3.326, 8.839], [9.3, 0.898, 9.358], [4.843, 7.888, 10.079], [5.972, 8.356, 9.041], [3.092, 10.142, 5.428], [4.138, 3.494, 8.689], [6.491, 5.292, 15.818], [0.573, 7.74, 22.276], [0.622, 9.491, 24.231], [0.87, 9.102, 18.785], [1.988, 9.489, 22.756], [8.646, 1.059, 13.508], [6.504, 2.759, 13.857], [7.237, 2.482, 22.775], [0.797, 5.952, 17.478], [5.825, 0.737, 22.286], [8.317, 5.5, 18.833], [6.598, 0.846, 18.444], [9.828, 4.233, 23.867], [1.573, 2.475, 20.455], [8.68, 9.487, 24.296], [0.617, 4.398, 20.177], [4.104, 0.729, 18.792], [8.348, 4.232, 22.488], [8.03, 7.771, 15.278], [7.237, 5.983, 22.774], [3.423, 9.487, 24.291], [8.682, 5.986, 24.296], [1.988, 2.488, 22.754], [7.166, 7.446, 18.315], [5.871, 7.666, 20.173], [9.401, 0.866, 19.622], [10.25, 6.093, 19.208], [7.24, 9.484, 22.77], [2.029, 9.582, 20.752], [3.772, 2.353, 16.786], [5.867, 2.482, 24.247], [5.821, 4.232, 22.288], [1.986, 5.989, 22.756], [3.103, 7.739, 22.472], [7.258, 5.922, 20.519], [8.351, 7.734, 22.483], [9.827, 7.735, 23.866], [5.515, 4.272, 20.121], [4.695, 6.034, 20.353], [5.822, 7.728, 22.288], [8.681, 2.482, 24.3], [9.829, 0.736, 23.865], [5.867, 5.981, 24.247], [2.432, 7.791, 19.806], [0.571, 4.238, 22.275], [5.606, 0.834, 20.209], [9.259, 3.79, 19.476], [6.636, 9.532, 20.629], [0.624, 2.488, 24.232], [8.228, 2.098, 18.692], [6.158, 9.525, 16.427], [4.57, 4.236, 23.869], [5.866, 9.485, 24.238], [3.002, 2.596, 18.717], [1.869, 5.959, 20.661], [3.105, 0.737, 22.47], [6.941, 2.415, 20.537], [4.57, 7.735, 23.869], [1.533, 4.206, 18.396], [2.299, 7.011, 17.992], [0.762, 0.508, 20.012], [3.101, 4.241, 22.472], [0.623, 5.986, 24.233], [5.011, 0.715, 17.003], [0.576, 0.742, 22.274], [4.571, 0.735, 23.867], [2.1, 2.292, 14.374], [4.328, 2.63, 20.354], [8.354, 0.735, 22.48], [5.353, 3.934, 16.687], [3.424, 2.488, 24.283], [3.424, 5.99, 24.288], [8.292, 5.629, 15.136], [9.16, 5.812, 16.946], [9.995, 6.522, 14.141], [8.889, 2.052, 16.808], [2.049, 8.873, 11.684], [8.991, 3.948, 14.488], [0.524, 7.887, 16.15], [6.296, 2.229, 16.308], [4.341, 2.517, 12.484], [1.127, 4.675, 15.805], [8.854, 9.585, 17.239], [6.864, 4.106, 18.369], [1.497, 1.108, 18.19], [2.25, 4.035, 14.614], [8.085, 2.292, 15.025], [1.317, 9.84, 17.06], [3.289, 10.029, 16.388], [2.753, 0.322, 14.598], [4.252, 8.494, 19.5], [4.317, 4.223, 18.379], [0.529, 8.491, 13.221], [9.001, 7.788, 12.843], [3.885, 4.45, 15.092], [2.873, 7.098, 12.111], [3.235, 9.153, 13.453], [7.565, 8.536, 16.853]]}, "run_times": ["melt and quench of 2 cells with the learned potential PET-MAD, 64 runs (170 atoms): 2,104 to 5,144 s each on 4 vCPUs (AMD EPYC, Intel Xeon).", "r²SCAN relaxation, 128 runs (170 atoms): 124 to 938 s each on 16 vCPUs (AMD EPYC, Intel Xeon).", "HSE06 single point, 3 runs (170 atoms): 432 to 1,078 s each on 16 vCPUs (AMD EPYC, Intel Xeon)."]}